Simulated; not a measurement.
{"formula": "CuNiPtS4", "space_group": "Imma", "property": "Bader charges", "method": {"name": "r²SCAN, with Bader's analysis of the density", "program": "our DFT code", "known_error": "In our tests on over 100 crystals, our DFT code's and VASP's mean charges of an element differed by 0.01 e in the median, and by about 0.3 e at most, in perchlorates, where our DFT code's match a calculation with all the electrons."}, "notes": ["Sites are numbered by element in the order of the structure's list, and are given only where an element's atoms differ by 0.05 e or more.", "A Bader charge is not an oxidation state: in a salt it's usually smaller, and in an alloy it also counts how the atoms share the space.", "Our own script averages the atoms' charges, and gives any maximum of the density on a bond between two like atoms of a non-metal or metalloid to those atoms.", "Electrons between the atoms, as in an electride, count as an atom's unless the density has a maximum there.", "The values leave out spin–orbit coupling.", "The remaining notes are on the crystal's structure and ground state.", "Without a U, r²SCAN can turn an insulating sulfide or selenide with moments into a metal, as r²SCAN did GaV₄S₈ in our tests, though most such metals had no gap in HSE06 either.", "r²SCAN can give a metal moments that are too large, or that the real one lacks, and can choose the wrong order."], "values": {"mean_charges_e": {"Cu": 0.6, "Ni": 0.81, "Pt": 0.55, "S": -0.49}, "charges_of_unlike_sites_e": {"S1": -0.53, "S2": -0.45}, "mean_basin_volumes_Å3": {"Cu": 13.9, "Ni": 9.6, "Pt": 15.4, "S": 19.5}}, "structure": {"cell": {"a": 6.77, "b": 6.975, "c": 9.921}, "sites": [["Cu", "4e", 0, 0.25, 0.6383], ["Ni", "4c", 0.25, 0.25, 0.25], ["Pt", "4a", 0, 0, 0], ["S", "8h", 0, 0.0246, 0.2395], ["S", "8i", 0.2384, 0.25, 0.0098]], "relaxed_in": "r²SCAN", "starting_structure": "a calculated one from the Alexandria database"}, "ground_state": {"method": "r²SCAN", "program": "our DFT code", "energy_above_hull_meV_per_atom": 0, "magnetic_order": "ferromagnetic"}, "run_times": {"this_property": ["Our DFT code, r²SCAN single point with Bader charges (14 atoms, 384 k-points, spin-polarised): 37 s on 16 vCPUs (AMD EPYC)."]}}